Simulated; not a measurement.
{"formula": "CoNi4Pt3", "space_group": "P4/mmm", "property": "magnetic ground state among collinear orders", "method": {"name": "r²SCAN", "program": "dft", "known_error": "On metals of V to Ni other than oxides and halides in our tests, it told rightly whether a magnet has a net moment or is an antiferromagnet in 82 of 96, made strong magnets' net moments 14% too large on average, and gave moments to 13 of 22 that have no magnetic order. Its competing phases and elements may have used any of our builds. Put on one zero, their energies agreed within 0.13 meV per atom in nine of ten, but about one magnetic run in fifty ended in another state."}, "notes": ["The moments are spins alone, and a site's is that within a sphere whose radius is about 0.4 of its atom's shortest bond.", "A label such as Ni1 counts that element's sites, in the structure's order.", "The values with spin–orbit coupling rest on a further run, with no atom moved and the spins started along c. All the others leave it out.", "Moments that are too large can reverse the polarisation's sign, as they do in iron.", "r²SCAN puts the magnetic metals Cr, Fe and Co too low in energy beside many of their compounds, so one that has been made can seem unstable, most of all where that element is among its competing phases.", "In our tests r²SCAN made most magnetic metals' net moments too large, a few by over half. A weak moment can be several times too large, and even a large one may not be real."], "caution": "Some of these results are doubtful; see the notes after them.", "structure": {"cell": {"a": 2.682, "c": 13.944}, "sites": [["Co", "1a", 0, 0, 0], ["Ni", "2h", 0.5, 0.5, 0.1095], ["Ni", "2h", 0.5, 0.5, 0.3702], ["Pt", "1b", 0, 0, 0.5], ["Pt", "2g", 0, 0, 0.2412]], "relaxed_in": "r²SCAN", "starting_structure": "a calculated one from the Alexandria database"}, "values": {"magnetic_order": "ferromagnetic", "kind_of_order_is_decided_in_this_method": true, "net_moment_μB_per_formula_unit": 6.25, "magnetisation_T": 0.73, "site_moments_μB": {"Co": 2.09, "Ni1": 0.83, "Ni2": 0.95, "Pt1": 0.38, "Pt2": 0.31}, "spin_polarisation_at_fermi_level_percent": -66, "with_spin_orbit": {"sizes_of_spin_moments_μB": {"Co": 2.09, "Ni": {"from": 0.81, "to": 0.92}, "Pt": 0.32}, "net_spin_moment_μB_per_formula_unit": 6.09}, "without_it_on_the_same_k_points": {"sizes_of_spin_moments_μB": {"Co": 2.09, "Ni": {"from": 0.82, "to": 0.95}, "Pt": 0.33}, "net_spin_moment_μB_per_formula_unit": 6.18}, "list_of_orders": [{"order": "parallel spins", "energy_meV_per_magnetic_atom": 0}, {"order": "spins opposed in none of the Co–Ni1 pairs at 2.44 Å, none of the Ni1–Ni1 pairs at 3.07 Å, all of the Ni2–Ni2 pairs at 3.63 Å and none of the Ni1–Ni2 pairs at 3.65 Å", "energy_meV_per_magnetic_atom": 11.7}, {"order": "spins opposed in none of the Co–Ni1 pairs at 2.44 Å, none of the Ni1–Ni1 pairs at 3.07 Å, none of the Ni2–Ni2 pairs at 3.63 Å and all of the Ni1–Ni2 pairs at 3.65 Å", "energy_meV_per_magnetic_atom": 21}]}, "ground_state": {"method": "r²SCAN", "program": "dft", "energy_above_hull_meV_per_atom": 46}, "notes_on_the_results": {"notes": ["By their coarse meshes of k-points, the list's energies can be several meV off.", "The polarisation is averaged over about 0.1 eV, and is negative since it favours the minority spin.", "This is the lowest state found from 24 collinear starts. The list's distances and energies, per Co or Ni atom, are from rougher runs with fewer k-points, on the structure relaxed from parallel spins. With the two compared states relaxed and with the full k-points, the best other state lies 10.4 meV per Co or Ni atom higher. The list leaves out further states, from +26 up."]}}